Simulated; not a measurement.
{"formula": "Na3IBr6", "space_group": "P2_1/c", "property": "orbital make-up of the electronic states", "method": {"name": "r²SCAN+rVV10, with Löwdin's projections of the states", "program": "our DFT code", "known_error": "In our tests on 61 crystals, our DFT code and VASP agreed within 0.05 eV on a centre and 1 point on a share nine times in ten, but another choice of orbitals often changes a share by 10 to 60% of itself, and typically moves a centre by 0.1 eV, or by 0.3 for an early metal's d and 0.7 for a metal's p."}, "notes": ["Our DFT code projects the states on free atoms' orbitals, made orthogonal by Löwdin's method, and our own script averages over energy, so counts and shares are approximate.", "A shell's centre is the mean energy of the middle 80% of its filled states, over all its element's atoms, and its marks are the means around their 10% and 90% points. Its count includes its share of the bonds, so a formally empty shell has one too.", "Energies are from the valence-band top, and states are counted down to −17 eV. A shell may have gaps between its marks, so its centre is a mean and needn't be a level. Weight in a distant band can pull a mark far out, and the centre too.", "The shares of the highest filled and the lowest empty state are means over any states that are degenerate with them. Those within 0.3 eV can differ, since a flatter band nearby can outweigh that state.", "The rest of the states lies in shells that aren't named, such as most elements' outer s, or in no orbital, as between the atoms. Most metals' empty p shells aren't projected on, so their neighbours' counts and shares take in part of that weight.", "These states are calculated without spin–orbit coupling, which would split Br 4p and I 5p.", "The remaining notes are on the crystal's structure and ground state.", "The gap of a halide in r²SCAN+rVV10 is typically 25 to 35% too narrow, by our tests.", "With spin–orbit coupling a gap in r²SCAN+rVV10 is usually too narrow, so it needn't be nearer the real one than the gap without."], "caution": "The crystal's structure or ground state is in some doubt; see the notes after the results.", "values": {"filled_shells": {"I 5p": {"electrons_per_atom": 4.2, "centre_eV": null, "lower_mark_eV": null, "upper_mark_eV": -0.7}, "Br 4p": {"electrons_per_atom": 5.5, "centre_eV": -1.49, "lower_mark_eV": -3.5, "upper_mark_eV": -0.3}}, "shares_within_0.3_eV_of_the_valence_band_top_percent": {"Br 4p": 94, "I 5p": 4, "the rest": 2}, "shares_within_0.3_eV_of_the_conduction_band_bottom_percent": {"Br 4p": 52, "I 5p": 42, "the rest": 5}, "shares_of_the_highest_filled_state_percent": {"Br 4p": 95, "I 5p": 4, "the rest": 2}, "shares_of_the_lowest_empty_state_percent": {"Br 4p": 49, "I 5p": 45, "the rest": 7}}, "structure": {"cell": {"a": 5.363, "b": 7.997, "c": 15.064, "beta": 109.75}, "sites": [["Na", "2a", 0, 0, 0], ["Na", "4e", 0.3267, 0.1524, 0.7446], ["I", "2d", 0.5, 0, 0.5], ["Br", "4e", 0.1072, 0.0003, 0.2112], ["Br", "4e", 0.2429, 0.66, 0.1022], ["Br", "4e", 0.4659, 0.2057, 0.0809]], "relaxed_in": "r²SCAN+rVV10", "starting_structure": "a calculated one from the Alexandria database"}, "ground_state": {"method": "r²SCAN+rVV10", "program": "our DFT code", "energy_above_hull_meV_per_atom": 71, "magnetic_order": "none"}, "notes_on_the_results": {"notes": ["Part of I 5p lies far down, among the s bands, which pull its lower mark down to −7.2 eV, and can pull its centre too, which comes out at −3.74 eV, so neither is given as a value.", "The remaining notes are on the crystal's structure and ground state.", "The crystal's relaxation moved far from the starting structure."]}, "run_times": {"this_property": ["Our DFT code, r²SCAN+rVV10 single point with density of states (20 atoms, 60 k-points, 308-point k-mesh for the density of states): 49 s on 16 vCPUs (Intel Xeon)."]}}